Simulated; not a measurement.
{"formula": "NiAgAs2", "space_group": "P-3m1", "property": "electric field gradients and quadrupole couplings", "method": {"name": "r²SCAN", "program": "our DFT code", "known_error": "In our tests on 74 crystals, 83 quadrupole couplings of various elements lay typically 10% from the measured ones, and within 25% four times in five, though small ones can be far off."}, "notes": ["The gradients are for atoms at rest. Vzz is the tensor's principal value of largest size. A coupling is the size of eQVzz/h, for the isotope's tabulated quadrupole moment Q (Stone, IAEA, INDC(NDS)-0833, 2021).", "The gradient at Ni is less sure than the known error says. In our repeats of gradients over 0.3 × 10²¹ V/m² that passed our other checks, our DFT code's and VASP's sizes differed by over a quarter at 17 of 48 sites of Ni and 12 of 44 of Ir, against 4% of all others."], "caution": "Some of these results are doubtful; see the notes after them.", "structure": {"cell": {"a": 3.798, "c": 5.485}, "sites": [["Ni", "1a", 0, 0, 0], ["Ag", "1b", 0, 0, 0.5], ["As", "2d", "1/3", "2/3", 0.1829]], "relaxed_in": "r²SCAN", "starting_structure": "a guess, made by putting other elements into a structure that a learned potential had relaxed, and scaling its cell"}, "values": {"sites": {"Ni": {"Vzz_1e21_V_per_m2": -0.76, "asymmetry": 0.0, "isotope": "61Ni", "quadrupole_coupling_size_MHz": 2.96, "highest_NQR_line_MHz": 1.48}, "Ag": {"Vzz_1e21_V_per_m2": -6.78, "asymmetry": 0.0}, "As": {"Vzz_1e21_V_per_m2": 5.39, "asymmetry": 0.0, "Vzz_axis": "along c", "isotope": "75As", "quadrupole_coupling_size_MHz": 40.5, "highest_NQR_line_MHz": 20.3}}}, "ground_state": {"method": "r²SCAN", "program": "our DFT code", "energy_above_hull_meV_per_atom": 112, "magnetic_order": "none"}, "notes_on_the_results": {"notes": ["By Löwdin's projections, As's p orbital along the axis of Vzz holds 1.18 electrons, and the two across it 1.23 each on average. These counts move charge from anions to cations, so they compare only between sites with like neighbours, and to about 0.03 electron. In our tests an imbalance of under 0.2 electron followed the gradient poorly.", "At Ni and Ag, a coarser mesh of k-points may change the gradient by up to a quarter, or by 0.04 × 10²¹ V/m² where it is small."]}, "run_times": {"this_property": ["Our DFT code, r²SCAN single point with electric field gradients, 2 runs (4 atoms): 11 s (7,260 k-points) and 21 s (17,661 k-points) on 16 vCPUs (AMD EPYC).", "Our DFT code, r²SCAN single point (4 atoms, 3,600 k-points): 29 s on 4 vCPUs (AMD EPYC).", "Together these used 10 vCPU-minutes."]}}